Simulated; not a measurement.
{"formula": "YbCoGa5", "space_group": "P4/mmm", "property": "Bader charges", "method": {"name": "r²SCAN, with Bader's analysis of the density", "program": "our DFT code", "known_error": "In our tests on over 100 crystals, our DFT code's and VASP's mean charges of an element differed by 0.01 e in the median, and by about 0.3 e at most, in perchlorates, where our DFT code's match a calculation with all the electrons."}, "notes": ["Sites are numbered by element in the order of the structure's list, and are given only where an element's atoms differ by 0.05 e or more.", "A Bader charge is not an oxidation state: in a salt it's usually smaller, and in an alloy it also counts how the atoms share the space.", "Our own script averages the atoms' charges, and gives any maximum of the density on a bond between two like atoms of a non-metal or metalloid to those atoms.", "Electrons between the atoms, as in an electride, count as an atom's unless the density has a maximum there.", "The values leave out spin–orbit coupling.", "The remaining notes are on the crystal's structure and ground state.", "r²SCAN binds trivalent Yb too weakly, by about 0.6 eV for each Yb atom beyond its usual error, and divalent YbCl₂ by 0.4, in our tests against measurement. It also puts Yb's filled 4f levels too high, which narrows the gap of a compound of divalent Yb or closes it."], "structure": {"cell": {"a": 4.159, "c": 6.692}, "sites": [["Yb", "1a", 0, 0, 0], ["Co", "1b", 0, 0, 0.5], ["Ga", "1c", 0.5, 0.5, 0], ["Ga", "4i", 0, 0.5, 0.308]], "relaxed_in": "r²SCAN", "starting_structure": "a measured one from the Crystallography Open Database"}, "values": {"mean_charges_e": {"Yb": 1.26, "Co": -0.58, "Ga": -0.14}, "charges_of_unlike_sites_e": {"Ga1": -0.48, "Ga2": -0.05}, "mean_basin_volumes_Å3": {"Yb": 14.5, "Co": 14.0, "Ga": 17.5}}, "ground_state": {"method": "r²SCAN", "program": "our DFT code", "energy_above_hull_meV_per_atom": 0, "magnetic_order": "none"}, "notes_on_the_results": {"notes": ["The remaining notes are on the crystal's structure and ground state.", "Spin–orbit coupling takes the ground state's density of states at the Fermi level from 0.39 to 0.50 per eV per atom."]}, "run_times": {"this_property": ["Our DFT code, r²SCAN single point with Bader charges (7 atoms, 720 k-points): 33 s on 4 vCPUs (AMD EPYC)."]}}